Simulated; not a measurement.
{"formula": "C16H14BrNO2S2", "space_group": "P-1", "property": "orbital make-up of the electronic states", "method": {"name": "r²SCAN+rVV10, with Löwdin's projections of the states", "program": "our DFT code", "known_error": "In our tests on 61 crystals, our DFT code and VASP agreed within 0.05 eV on a centre and 1 point on a share nine times in ten, but another choice of orbitals often changes a share by 10 to 60% of itself, and typically moves a centre by 0.1 eV, or by 0.3 for an early metal's d and 0.7 for a metal's p."}, "notes": ["Our DFT code projects the states on free atoms' orbitals, made orthogonal by Löwdin's method, and our own script averages over energy, so counts and shares are approximate.", "A shell's centre is the mean energy of the middle 80% of its filled states, over all its element's atoms, and its marks are the means around their 10% and 90% points. Its count includes its share of the bonds, so a formally empty shell has one too.", "What a shell has below the lowest energy that is counted, as in the 2s bands of N, O and F, is left out, so its count can be short.", "Energies are from the valence-band top, and states are counted down to −12 eV. A shell may have gaps between its marks, so its centre is a mean and needn't be a level. Weight in a distant band can pull a mark far out, and the centre too.", "The shares of the highest filled and the lowest empty state are means over any states that are degenerate with them. Those within 0.3 eV can differ, since a flatter band nearby can outweigh that state.", "The rest of the states lies in shells that aren't named, such as most elements' outer s, or in no orbital, as between the atoms.", "These states are calculated without spin–orbit coupling, which would split Br 4p.", "The remaining notes are on the crystal's structure and ground state.", "In a crystal of molecules, the gap in r²SCAN+rVV10 was typically 35 to 45% narrower than by G₀W₀ in our tests."], "structure": {"cell": {"a": 6.519, "b": 7.452, "c": 16.809, "alpha": 84.56, "beta": 82.79, "gamma": 83.15}, "sites": [["C", "2i", 0.0045, 0.4597, 0.3794], ["C", "2i", 0.0865, 0.4462, 0.8174], ["C", "2i", 0.0993, 0.4722, 0.1484], ["C", "2i", 0.1861, 0.7228, 0.843], ["C", "2i", 0.2489, 0.5576, 0.8119], ["C", "2i", 0.2713, 0.807, 0.0121], ["C", "2i", 0.3047, 0.8738, 0.8465], ["C", "2i", 0.3093, 0.9148, 0.6474], ["C", "2i", 0.3173, 0.2817, 0.405], ["C", "2i", 0.3403, 0.8595, 0.5696], ["C", "2i", 0.3544, 0.2282, 0.3273], ["C", "2i", 0.4104, 0.7263, 0.4182], ["C", "2i", 0.4341, 0.9368, 0.7822], ["C", "2i", 0.4508, 0.9166, 0.2111], ["C", "2i", 0.4582, 0.8715, 0.7004], ["C", "2i", 0.4736, 0.2394, 0.4571], ["H", "2i", 0.0626, 0.6411, 0.6495], ["H", "2i", 0.0904, 0.5447, 0.3334], ["H", "2i", 0.1033, 0.312, 0.7961], ["H", "2i", 0.1174, 0.4578, 0.5861], ["H", "2i", 0.1497, 0.7204, 0.0096], ["H", "2i", 0.2482, 0.5255, 0.1399], ["H", "2i", 0.2191, 0.8939, 0.5307], ["H", "2i", 0.2368, 0.2615, 0.2867], ["H", "2i", 0.2437, 0.8707, 0.0687], ["H", "2i", 0.2738, 0.6632, 0.4468], ["H", "2i", 0.3685, 0.8708, 0.403], ["H", "2i", 0.4072, 0.518, 0.7868], ["H", "2i", 0.4248, 0.7299, 1.0079], ["H", "2i", 0.4738, 0.6612, 0.3638], ["O", "2i", 0.1398, 0.3753, 0.436], ["O", "2i", 0.4282, 0.3012, 0.5305], ["N", "2i", 0.3554, 0.7941, 0.2118], ["S", "2i", 0.0759, 0.2618, 0.1207], ["S", "2i", 0.2646, 0.991, 0.934], ["Br", "2i", 0.0545, 0.0529, 0.6802]], "relaxed_in": "r²SCAN+rVV10", "starting_structure": "a measured one from the Crystallography Open Database"}, "values": {"filled_shells": {"C 2p": {"electrons_per_atom": 2.7, "centre_eV": -5.39, "lower_mark_eV": -9.3, "upper_mark_eV": -1.5}, "H 1s": {"electrons_per_atom": 0.6, "centre_eV": -5.88, "lower_mark_eV": -9.5, "upper_mark_eV": -3.2}, "O 2p": {"electrons_per_atom": 4.1, "centre_eV": -4.83, "lower_mark_eV": -8.3, "upper_mark_eV": -1.3}, "N 2p": {"electrons_per_atom": 3.5, "centre_eV": -3.92, "lower_mark_eV": -5.1, "upper_mark_eV": -2.1}, "S 3p": {"electrons_per_atom": 3.8, "centre_eV": -3.5, "lower_mark_eV": -7.2, "upper_mark_eV": -1.0}, "Br 4p": {"electrons_per_atom": 5.0, "centre_eV": -2.84, "lower_mark_eV": -5.9, "upper_mark_eV": -1.5}}, "shares_within_0.3_eV_of_the_valence_band_top_percent": {"C 2p": 57, "O 2p": 26, "Br 4p": 8, "H 1s": 3, "S 3p": 3, "N 2p": 1, "the rest": 2}, "shares_within_0.3_eV_of_the_conduction_band_bottom_percent": {"C 2p": 69, "N 2p": 12, "S 3p": 12, "H 1s": 1, "the rest": 5}, "shares_of_the_highest_filled_state_percent": {"C 2p": 52, "O 2p": 26, "Br 4p": 13, "H 1s": 3, "S 3p": 3, "N 2p": 1, "the rest": 2}, "shares_of_the_lowest_empty_state_percent": {"C 2p": 69, "N 2p": 12, "S 3p": 11, "H 1s": 1, "the rest": 6}}, "ground_state": {"method": "r²SCAN+rVV10", "program": "our DFT code", "energy_above_hull_meV_per_atom": 296, "magnetic_order": "none"}, "run_times": {"this_property": ["Our DFT code, r²SCAN+rVV10 single point with density of states (72 atoms, 48 k-points, 288-point k-mesh for the density of states): 4.8 min on 16 vCPUs (Intel Xeon)."]}}